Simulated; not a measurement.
{"formula": "YMgRh2", "space_group": "Fm-3m", "property": "Bader charges", "method": {"name": "r²SCAN, with Bader's analysis of the density", "program": "our DFT code", "known_error": "In our tests on over 100 crystals, our DFT code's and VASP's mean charges of an element differed by 0.01 e in the median, and by about 0.3 e at most, in perchlorates, where our DFT code's match a calculation with all the electrons."}, "notes": ["A Bader charge is not an oxidation state: in a salt it's usually smaller, and in an alloy it also counts how the atoms share the space.", "Our own script averages the atoms' charges, and gives any maximum of the density on a bond between two like atoms of a non-metal or metalloid to those atoms.", "Electrons between the atoms, as in an electride, count as an atom's unless the density has a maximum there."], "structure": {"cell": {"a": 6.529}, "sites": [["Y", "4a", 0, 0, 0], ["Mg", "4b", 0.5, 0.5, 0.5], ["Rh", "8c", 0.25, 0.25, 0.25]], "relaxed_in": "r²SCAN", "starting_structure": "a calculated one from the Alexandria database"}, "values": {"mean_charges_e": {"Y": 1.6, "Mg": 1.56, "Rh": -1.58}, "mean_basin_volumes_Å3": {"Y": 13.6, "Mg": 5.7, "Rh": 25.1}}, "ground_state": {"method": "r²SCAN", "program": "our DFT code", "energy_above_hull_meV_per_atom": 0, "magnetic_order": "none"}, "run_times": {"this_property": ["Our DFT code, r²SCAN single point with Bader charges (4 atoms, 15×15×15 k-mesh): 7 s on 4 vCPUs (AMD EPYC)."]}}